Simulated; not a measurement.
{"formula": "LaCuMgSe3", "space_group": "P2_1/m", "property": "shifts of the vibrations at Γ with pressure", "method": {"name": "harmonic modes at Γ, from force constants by perturbation theory in r²SCAN, in cells with 2% less and more volume, with the shape and atoms relaxed", "program": "The DFT code, with our own scripts for the modes and their slopes", "known_error": "In our tests on 14 insulators without moments, half of 62 measured slopes, all under 10 cm⁻¹ per GPa, were met within 0.4, and nine in ten within 1.1."}, "notes": ["A Grüneisen parameter is −d ln ν/d ln V, and a slope is that times the frequency over the bulk modulus, both at zero pressure and 0 K.", "In our tests, two codes' Grüneisen parameters differed by up to 0.15 for lines above 170 cm⁻¹, and mostly by up to 0.4 for those from 90 to 150, and none under 90 was compared. For a line near 90 cm⁻¹ that pressure softens fast, they were −5.9 and −4.4.", "Polar modes are taken at their transverse frequencies.", "The cell's angles change too, so the axes' changes needn't add up to the volume's.", "The remaining notes are on the crystal's structure and ground state.", "r²SCAN puts Cu's and Ag's filled d levels too high, so such a compound's gap is typically 0.6 to 1.1 eV too narrow, and can close."], "values": {"highest_mode_slope_cm-1_per_GPa": 6.7, "highest_mode_gruneisen_parameter": 1.52, "least_gruneisen_parameter_of_modes_from_50_cm-1": -0.1, "modes": [{"frequency_cm-1": 55, "symmetry": "Bu", "allowed_in": "infrared", "gruneisen_parameter": -0.1, "slope_cm-1_per_GPa": -0.1, "kinetic_energy_and_motion": "Se 45%, Cu 35%, La 18%"}, {"frequency_cm-1": 61, "symmetry": "Ag", "allowed_in": "Raman", "gruneisen_parameter": 0.1, "slope_cm-1_per_GPa": 0.1, "kinetic_energy_and_motion": "La 56%, Se 35%"}, {"frequency_cm-1": 64, "symmetry": "Bg", "allowed_in": "Raman", "gruneisen_parameter": 1.0, "slope_cm-1_per_GPa": 1.1, "kinetic_energy_and_motion": "La 63%, Se 32%"}, {"frequency_cm-1": 67, "symmetry": "Au", "allowed_in": "infrared", "gruneisen_parameter": 1.4, "slope_cm-1_per_GPa": 1.7, "kinetic_energy_and_motion": "Cu 54%, Se 37%"}, {"frequency_cm-1": 76, "symmetry": "Ag", "allowed_in": "Raman", "gruneisen_parameter": 0.8, "slope_cm-1_per_GPa": 1.0, "kinetic_energy_and_motion": "La 53%, Se 32%"}, {"frequency_cm-1": 95, "symmetry": "Bg", "allowed_in": "Raman", "gruneisen_parameter": 1.4, "slope_cm-1_per_GPa": 2.3, "kinetic_energy_and_motion": "Se 71%, Cu 22%"}, {"frequency_cm-1": 95, "symmetry": "Bu", "allowed_in": "infrared", "gruneisen_parameter": 1.1, "slope_cm-1_per_GPa": 1.8, "kinetic_energy_and_motion": "Se 63%, Cu 22%"}, {"frequency_cm-1": 101, "symmetry": "Ag", "allowed_in": "Raman", "gruneisen_parameter": 1.3, "slope_cm-1_per_GPa": 2.3, "kinetic_energy_and_motion": "Se 85%"}, {"frequency_cm-1": 107, "symmetry": "Bu", "allowed_in": "infrared", "gruneisen_parameter": 1.6, "slope_cm-1_per_GPa": 2.9, "kinetic_energy_and_motion": "La 50%, Se 30%, Cu 18%"}, {"frequency_cm-1": 109, "symmetry": "Au", "allowed_in": "infrared", "gruneisen_parameter": 2.3, "slope_cm-1_per_GPa": 4.5, "kinetic_energy_and_motion": "La 55%, Se 24%, Mg 16%"}, {"frequency_cm-1": 114, "symmetry": "Ag", "allowed_in": "Raman", "gruneisen_parameter": 1.1, "slope_cm-1_per_GPa": 2.2, "kinetic_energy_and_motion": "Cu 49%, Se 39%"}, {"frequency_cm-1": 115, "symmetry": "Bg", "allowed_in": "Raman", "gruneisen_parameter": 1.9, "slope_cm-1_per_GPa": 3.8, "kinetic_energy_and_motion": "Se 73%, La 17%"}, {"frequency_cm-1": 115, "symmetry": "Au", "allowed_in": "infrared", "gruneisen_parameter": 2.4, "slope_cm-1_per_GPa": 5.0, "kinetic_energy_and_motion": "Se 85%"}, {"frequency_cm-1": 121, "symmetry": "Ag", "allowed_in": "Raman", "gruneisen_parameter": 0.9, "slope_cm-1_per_GPa": 1.9, "kinetic_energy_and_motion": "Cu 77%, Se 19%; stretches Cu–Se"}, {"frequency_cm-1": 123, "symmetry": "Au", "allowed_in": "infrared", "gruneisen_parameter": 2.3, "slope_cm-1_per_GPa": 5.0, "kinetic_energy_and_motion": "Se 77%, Cu 18%; stretches Cu–Se"}, {"frequency_cm-1": 127, "symmetry": "Bg", "allowed_in": "Raman", "gruneisen_parameter": 2.1, "slope_cm-1_per_GPa": 4.8, "kinetic_energy_and_motion": "Se 59%, Mg 21%, La 16%"}, {"frequency_cm-1": 136, "symmetry": "Bu", "allowed_in": "infrared", "gruneisen_parameter": 2.0, "slope_cm-1_per_GPa": 4.9, "kinetic_energy_and_motion": "Se 56%, La 22%, Cu 22%"}, {"frequency_cm-1": 139, "symmetry": "Ag", "allowed_in": "Raman", "gruneisen_parameter": 1.9, "slope_cm-1_per_GPa": 4.8, "kinetic_energy_and_motion": "Se 59%, La 34%"}, {"frequency_cm-1": 148, "symmetry": "Bu", "allowed_in": "infrared", "gruneisen_parameter": 1.9, "slope_cm-1_per_GPa": 5.1, "kinetic_energy_and_motion": "Se 67%, La 24%"}, {"frequency_cm-1": 157, "symmetry": "Ag", "allowed_in": "Raman", "gruneisen_parameter": 1.6, "slope_cm-1_per_GPa": 4.4, "kinetic_energy_and_motion": "Se 77%, La 19%"}, {"frequency_cm-1": 159, "symmetry": "Bu", "allowed_in": "infrared", "gruneisen_parameter": 1.4, "slope_cm-1_per_GPa": 3.9, "kinetic_energy_and_motion": "Se 77%, Cu 19%; stretches Cu–Se"}, {"frequency_cm-1": 172, "symmetry": "Ag", "allowed_in": "Raman", "gruneisen_parameter": 0.48, "slope_cm-1_per_GPa": 1.5, "kinetic_energy_and_motion": "Se 91%; stretches Cu–Se"}, {"frequency_cm-1": 173, "symmetry": "Bu", "allowed_in": "infrared", "gruneisen_parameter": 1.07, "slope_cm-1_per_GPa": 3.3, "kinetic_energy_and_motion": "Se 63%, Cu 23%; stretches Cu–Se"}, {"frequency_cm-1": 174, "symmetry": "Bg", "allowed_in": "Raman", "gruneisen_parameter": 1.34, "slope_cm-1_per_GPa": 4.2, "kinetic_energy_and_motion": "Cu 60%, Se 32%; stretches Cu–Se"}, {"frequency_cm-1": 180, "symmetry": "Au", "allowed_in": "infrared", "gruneisen_parameter": 3.29, "slope_cm-1_per_GPa": 10.5, "kinetic_energy_and_motion": "Mg 72%, Se 26%"}, {"frequency_cm-1": 183, "symmetry": "Ag", "allowed_in": "Raman", "gruneisen_parameter": 1.37, "slope_cm-1_per_GPa": 4.5, "kinetic_energy_and_motion": "Se 93%"}, {"frequency_cm-1": 184, "symmetry": "Bg", "allowed_in": "Raman", "gruneisen_parameter": 3.18, "slope_cm-1_per_GPa": 10.4, "kinetic_energy_and_motion": "Mg 58%, Se 34%"}, {"frequency_cm-1": 187, "symmetry": "Bu", "allowed_in": "infrared", "gruneisen_parameter": 1.1, "slope_cm-1_per_GPa": 3.6, "kinetic_energy_and_motion": "Se 70%, Cu 23%; stretches Cu–Se"}, {"frequency_cm-1": 187, "symmetry": "Ag", "allowed_in": "Raman", "gruneisen_parameter": 1.25, "slope_cm-1_per_GPa": 4.2, "kinetic_energy_and_motion": "Se 51%, Cu 38%; stretches Cu–Se"}, {"frequency_cm-1": 210, "symmetry": "Ag", "allowed_in": "Raman", "gruneisen_parameter": 2.11, "slope_cm-1_per_GPa": 7.8, "kinetic_energy_and_motion": "Mg 77%"}, {"frequency_cm-1": 216, "symmetry": "Bu", "allowed_in": "infrared", "gruneisen_parameter": 1.81, "slope_cm-1_per_GPa": 7.0, "kinetic_energy_and_motion": "Mg 76%, Se 19%"}, {"frequency_cm-1": 243, "symmetry": "Bu", "allowed_in": "infrared", "gruneisen_parameter": 1.4, "slope_cm-1_per_GPa": 6.0, "kinetic_energy_and_motion": "Mg 85%"}, {"frequency_cm-1": 247, "symmetry": "Ag", "allowed_in": "Raman", "gruneisen_parameter": 1.52, "slope_cm-1_per_GPa": 6.7, "kinetic_energy_and_motion": "Mg 90%"}], "bulk_modulus_GPa": 56, "percent_change_of_axes_for_1_percent_of_volume": {"a": 0.5, "b": 0.23, "c": 0.23}}, "structure": {"cell": {"a": 8.068, "b": 4.011, "c": 8.76, "beta": 103.18}, "sites": [["La", "2e", 0.1872, 0.25, 0.2431], ["Cu", "2e", 0.0754, 0.25, 0.577], ["Mg", "2e", 0.6607, 0.25, 0.1537], ["Se", "2e", 0.1022, 0.25, 0.8629], ["Se", "2e", 0.5688, 0.25, 0.8414], ["Se", "2e", 0.7611, 0.25, 0.478]], "relaxed_in": "r²SCAN", "starting_structure": "a calculated one from the Alexandria database"}, "ground_state": {"method": "r²SCAN", "program": "dft", "energy_above_hull_meV_per_atom": 12, "magnetic_order": "none"}, "notes_on_the_results": {"notes": ["A separate calculation of its harmonic spectrum, by frozen waves, found no imaginary mode at its own wavevectors."]}, "run_times": {"this_property": ["r²SCAN relaxation in a fixed cell, 9 runs (12 atoms, 150 k-points): from 15 s (2 steps) to 25 s (5 steps) on 16 vCPUs (AMD EPYC), summing to 3.1 min.", "r²SCAN DFPT Γ-point phonons with their ground state, 4 runs (12 atoms): from 49 s (80 k-points) to 3.1 min (288 k-points) on 16 vCPUs (Intel Xeon), summing to 9.2 min.", "Together these used 3.3 vCPU-hours."]}}